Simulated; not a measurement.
{"formula": "ZnNiScO4", "space_group": "C2/c", "property": "band gap", "method": {"name": "HSE06, without phonons or spin–orbit coupling", "program": "dft", "known_error": "In our tests on 44 magnetic insulators of 3d metals, HSE06 missed the measured gap, mostly an edge of absorption, by 0.7 eV on average, and was usually too wide."}, "notes": ["HSE06's band edges were sought on its k-mesh, at points where the ground state's bands lie at or near their edges, and where its own levels pointed to a narrower gap. So a place that symmetry doesn't fix is usually taken from those bands, and is only rough.", "Coordinates of k are in the reciprocal axes of the conventional cell.", "The remaining notes are on the crystal's structure and ground state.", "r²SCAN+U can choose the wrong magnetic order, or give one to a crystal that really has none.", "With a U, an order of the d orbitals can distort a crystal far more than it really does."], "caution": "The crystal's structure or ground state is in some doubt; see the notes after the results.", "structure": {"cell": {"a": 8.385, "b": 8.226, "c": 6.03, "beta": 133.01}, "sites": [["Zn", "4e", 0, 0.3657, 0.25], ["Ni", "4a", 0, 0, 0], ["Sc", "4c", 0.25, 0.25, 0], ["O", "8f", 0.0088, 0.2316, 0.5258], ["O", "8f", 0.2268, 0.0018, 0.4919]], "relaxed_in": "r²SCAN+U (U = 2.4 eV on Ni)", "starting_structure": "a calculated one from the Alexandria database"}, "values": {"band_gap_eV": 2.0, "gap_type": "indirect", "valence_top_at": "Γ", "conduction_bottom_at": "near k = (0.98, 0.01, −0.74)", "least_direct_gap_eV": 2.21, "least_direct_gap_at": "near k = (0.01, 0.97, 0.23)", "sizes_of_the_largest_moments_within_atomic_spheres_μB": {"Ni": 0.93, "O": 0.1}}, "ground_state": {"method": "r²SCAN+U", "program": "dft", "energy_above_hull_meV_per_atom": 55, "band_gap_eV": 0.61, "magnetic_order": "antiferromagnetic", "kind_of_order_is_decided_in_this_method": false}, "notes_on_the_results": {"notes": ["The remaining notes are on the crystal's structure and ground state.", "The crystal's relaxation began in space group Imma with 14 atoms in the primitive cell, and didn't keep that symmetry.", "The magnetic order is undecided, since the lowest states are too close to rank with confidence.", "The gap depends on the order: in r²SCAN+U and on the same k-points, another state, with a net moment of 1.0 μB per formula unit, has a gap that is 0.20 eV narrower."]}, "run_times": {"this_property": ["HSE06 single point with band energies (14 atoms, 48 k-points, bands at 4 k-points, spin-polarised): 59 s on 16 vCPUs (AMD EPYC)."]}}